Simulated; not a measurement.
{"formula": "Cs2InSbI6", "space_group": "R-3", "property": "relaxed structure and formation energy", "method": {"name": "r²SCAN+rVV10", "program": "our DFT code"}, "notes": ["The values with spin–orbit coupling rest on a further run, with no atom moved. All the others leave it out. In our tests on six compounds, our DFT code and VASP differed by 0.01 eV per atom on average in the coupling's effect on the formation energy.", "The hull is built from a list of measured and predicted phases of these elements, in the same method. Most of those were relaxed by a learned potential and then loosely by DFT, which in a few left the potential's cell as it was.", "The formation energy is relative to bcc Cs, fcc In, rhombohedral Sb and solid I₂.", "Its two gaps alone don't show whether spin–orbit coupling has inverted the bands."], "caution": "Some of these results are doubtful; see the notes after them.", "values": {"formation_energy_eV_per_atom": -0.992, "energy_above_hull_meV_per_atom": 65, "cohesive_energy_eV_per_atom": 2.56, "band_gap_eV": 0.0, "states_at_fermi_level_per_eV_per_atom": 0.004, "unenhanced_sommerfeld_coefficient_mJ_per_K2_per_mol_of_atoms": 0.009, "density_g_per_cm3": 4.57, "volume_Å3_per_atom": 45.89, "magnetic_order": "none", "formation_energy_with_spin_orbit_eV_per_atom": -0.979, "band_gap_with_spin_orbit_eV": 0.25, "dimensions_of_bonding": 3, "is_polar": false, "nearest_neighbours_Å": {"Sb–I": 3.02, "In–I": 3.14, "Cs–I": 4.04}, "neighbours": {"Cs": "12 I at 4.04 to 4.67 Å [CsI₁₂ cuboctahedron]", "In": "6 I at 3.14 Å [InI₆ octahedron]", "Sb": "6 I at 3.02 Å [SbI₆ octahedron]", "I": "1 Sb at 3.02 Å, 1 In at 3.14 Å (Sb–I–In 168°) and 4 Cs at 4.04 to 4.67 Å"}, "lowest_mixture_of_other_formulas": [{"formula": "CsInI4", "space_group": "P2_1/c", "share_of_atoms": 0.6, "formation_energy_eV_per_atom": -1.058, "structure_is_from": "the Materials Project"}, {"formula": "Cs3Sb2I9", "space_group": "P6_3/mmc", "share_of_atoms": 0.233, "formation_energy_eV_per_atom": -1.036, "structure_is_from": "the Materials Project"}, {"formula": "CsI", "space_group": "Pm-3m", "share_of_atoms": 0.1, "formation_energy_eV_per_atom": -1.802, "structure_is_from": "the Materials Project"}, {"formula": "Sb", "share_of_atoms": 0.067}], "energy_above_that_mixture_meV_per_atom": 65}, "structure": {"cell": {"a": 8.705, "c": 20.978}, "sites": [["Cs", "6c", 0, 0, 0.2498], ["In", "3a", 0, 0, 0], ["Sb", "3b", 0, 0, 0.5], ["I", "18f", 0.0075, 0.4674, 0.249]], "relaxed_in": "r²SCAN+rVV10", "before_relaxation": {"source": "a calculated one from the Alexandria database", "space_group": "R-3", "cell": {"a": 8.948, "c": 21.394}, "sites": [["Cs", "6c", 0, 0, 0.2518], ["In", "3a", 0, 0, 0], ["Sb", "3b", 0, 0, 0.5], ["I", "18f", 0.0151, 0.4587, 0.2484]]}}, "notes_on_the_results": {"notes": ["DFT reaches this structure both by itself and after a learned potential has taken the relaxation's first steps. No distortion of lower symmetry was looked for, except any that an order of spins or orbitals brings, so the crystal may be unstable against one.", "The states at the Fermi level are averaged over about 0.1 eV. The mesh of k-points doesn't resolve so few, so they and the Sommerfeld coefficient are only rough.", "Through its 6 I, In shares corners with 6 Sb. Through its 6 I, Sb shares corners with 6 In. That count leaves out Cs.", "Another structure of this formula, one from the Materials Project in space group Fm-3m, lies 1 meV per atom above the crystal, which counts as a tie, and has nearly the same volume.", "No moments survive from a start with parallel spins.", "Any gap is under 0.05 eV, as the valence and conduction bands touch or nearly do. They are at most 0.01 eV apart.", "Its bands, in r²SCAN+rVV10, touch or overlap only slightly, and that functional can close a real gap."], "on_the_method": {"known_error": "On compounds with a large volume per atom in our tests, it missed measured formation enthalpies by 0.06 eV per atom and volumes by 1.7% on average. Its competing phases and elements may have used any of our builds. Put on one zero, their energies agreed within 0.13 meV per atom in nine of ten, but about one magnetic run in fifty ended in another state."}}, "run_times": {"relaxation_and_ground_state": ["The learned potential PET-MAD, first guess at the structure, which DFT may not use (10 atoms): 17 s on 4 vCPUs (AMD EPYC).", "Our DFT code, r²SCAN+rVV10 single point, 4 runs (10 atoms): from 17 s (50 k-points, light settings) to 31 s (3×3×3 k-mesh, spin-polarised) on 4 vCPUs (Intel Xeon), summing to 1.7 min.", "Our DFT code, r²SCAN+rVV10 relaxation, 5 runs (10 atoms): from 8 s (3×3×3 k-mesh, 4 steps) to 19 s (98 k-points, 6 steps) on 16 vCPUs (Intel Xeon), summing to 72 s.", "Our DFT code, r²SCAN+rVV10 single point with band energies, 2 runs (10 atoms, 5×5×5 k-mesh): 10 s (bands at 3 k-points) and 22 s (bands at 90 k-points) on 16 vCPUs (Intel Xeon).", "Our DFT code, r²SCAN+rVV10 single point with density of states (10 atoms, 50 k-points, 400-point k-mesh for the density of states): 29 s on 16 vCPUs (Intel Xeon).", "Our DFT code, r²SCAN+rVV10+SOC single point with density of states (10 atoms, 50 k-points, 400-point k-mesh for the density of states): 58 s on 16 vCPUs (Intel Xeon).", "Our DFT code, r²SCAN+rVV10+SOC single point with band energies, 2 runs (10 atoms, 50 k-points): 15 s (bands at 6 k-points) and 20 s (with a search for the band edges over many further k-points) on 16 vCPUs (Intel Xeon).", "Together these used 68 vCPU-minutes."]}}